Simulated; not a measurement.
{"formula": "Ba3Fe2PtO9", "space_group": "P6_3mc", "property": "Bader charges", "method": {"name": "r²SCAN+U (U = 2.5 eV on Fe), with Bader's analysis of the density", "program": "our DFT code", "known_error": "In our tests on over 100 crystals, our DFT code's and VASP's mean charges of an element differed by 0.01 e in the median, and by about 0.3 e at most, in perchlorates, where our DFT code's match a calculation with all the electrons."}, "notes": ["Sites are numbered by element in the order of the structure's list, and are given only where an element's atoms differ by 0.05 e or more.", "A Bader charge is not an oxidation state: in a salt it's usually smaller, and in an alloy it also counts how the atoms share the space.", "Our own script averages the atoms' charges, and gives any maximum of the density on a bond between two like atoms of a non-metal or metalloid to those atoms.", "The values leave out spin–orbit coupling.", "The remaining notes are on the crystal's structure and ground state.", "The ground state's band edges weren't searched for again with spin–orbit coupling, so its gap with that may be too wide. The ground state's two gaps alone don't show whether spin–orbit coupling has inverted the bands.", "In our tests on oxides, the gap in r²SCAN with a U missed measured ones by 0.5 eV on average, and was about as often too wide as too narrow.", "r²SCAN+U can choose the wrong magnetic order, or give one to a crystal that really has none."], "structure": {"cell": {"a": 5.699, "c": 14.095}, "sites": [["Ba", "2a", 0, 0, 0], ["Ba", "2b", "1/3", "2/3", 0.1617], ["Ba", "2b", "1/3", "2/3", 0.8377], ["Fe", "2a", 0, 0, 0.2518], ["Fe", "2b", "1/3", "2/3", 0.5978], ["Pt", "2b", "1/3", "2/3", 0.4081], ["O", "6c", 0.1655, 0.8345, 0.3262], ["O", "6c", 0.1719, 0.8281, 0.6647], ["O", "6c", 0.483, 0.517, 0.5021]], "relaxed_in": "r²SCAN+U (U = 2.5 eV on Fe)", "starting_structure": "a guess, made by putting other elements into another crystal's structure, and relaxing or resizing it with learned potentials"}, "values": {"mean_charges_e": {"Ba": 1.61, "Fe": 1.92, "Pt": 1.62, "O": -1.14}, "charges_of_unlike_sites_e": {"O1": -1.19, "O2": -1.18, "O3": -1.06}, "mean_basin_volumes_Å3": {"Ba": 21.3, "Fe": 7.1, "Pt": 11.7, "O": 12.1}}, "ground_state": {"method": "r²SCAN+U", "program": "our DFT code", "energy_above_hull_meV_per_atom": 0, "magnetic_order": "antiferromagnetic"}, "run_times": {"this_property": ["Our DFT code, r²SCAN+U single point with Bader charges (30 atoms, 147 k-points, spin-polarised): 72 s on 16 vCPUs (AMD EPYC)."]}}